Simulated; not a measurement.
{"formula": "La2AgAuGe2", "space_group": "P-6m2", "property": "Mössbauer parameters", "of": {"nucleus": "197Au"}, "method": {"name": "r²SCAN", "program": "dft", "known_error": "Those of linear gold(I) were 11 to 38% too small, and those of square-planar gold(III) up to 1.9 mm/s off, most of all where the measured one is near zero."}, "notes": ["Spin–orbit coupling is left out, which can move the gradients at and beside Au. In our tests it moved some heavy elements' by next to nothing, and Bi's in Bi₂Se₃ by over half.", "The line was fitted to shifts from −1.47 to +2.45 mm/s, so one outside that range may be further off."], "values": {"sites": {"Au": {"isomer_shift_mm_per_s": null, "quadrupole_splitting_mm_per_s": 4.64, "Vzz_1e21_V_per_m2": 43.7, "asymmetry": 0, "Vzz_axis": "along c"}}}, "structure": {"cell": {"a": 4.513, "c": 8.194}, "sites": [["La", "2g", 0, 0, 0.251], ["Ag", "1c", "1/3", "2/3", 0], ["Au", "1f", "2/3", "1/3", 0.5], ["Ge", "1d", "1/3", "2/3", 0.5], ["Ge", "1e", "2/3", "1/3", 0]], "relaxed_in": "r²SCAN", "starting_structure": "a calculated one from the Open Quantum Materials Database"}, "ground_state": {"method": "r²SCAN", "program": "dft", "energy_above_hull_meV_per_atom": 6, "magnetic_order": "none"}, "notes_on_the_results": {"notes": ["The parameters are for atoms at rest. Velocities are for the γ ray of 77.3 keV. The splitting has the sign of eQVzz, for the ground level's tabulated quadrupole moment Q of +547 mb (Stone, IAEA, INDC(NDS)-0833, 2021).", "At Au the isomer shift comes out as +4.18 mm/s.", "By Löwdin's projections in the DFT code, Au's d orbitals hold 9.56 electrons, and dxy + dx²−y² − (dxz + dyz)/2 − dz² is −0.07, with z along the axis of Vzz. These counts move charge from anions to cations, so they compare only between sites with like neighbours, and to about 0.03 electron. A positive imbalance makes Vzz more positive, but uneven p orbitals, which aren't counted, often outweigh it.", "The isomer shift is against a source in Pt, from the density at the nucleus by a straight line that is fitted to the measured shifts of 12 sites. It misses those by nearly a fifth of their range, so the shift isn't given as a value."]}, "run_times": {"this_property": ["r²SCAN single point with electric field gradients (6 atoms, 3,240 k-points): 1.9 min on 4 vCPUs (Intel Xeon).", "r²SCAN single point with electric field gradients on a coarser k-mesh as a check (6 atoms, 1,568 k-points): 23 s on 4 vCPUs (Intel Xeon).", "r²SCAN single point (6 atoms, 726 k-points): 23 s on 4 vCPUs (AMD EPYC).", "Together these used 11 vCPU-minutes."]}}